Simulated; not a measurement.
{"formula": "Rb3Ce3CdS8", "space_group": "R-3m", "property": "Bader charges", "method": {"name": "r²SCAN+rVV10, with Bader's analysis of the density", "program": "our DFT code", "known_error": "In our tests on over 100 crystals, our DFT code's and VASP's mean charges of an element differed by 0.01 e in the median, and by about 0.3 e at most, in perchlorates, where our DFT code's match a calculation with all the electrons."}, "notes": ["Sites are numbered by element in the order of the structure's list, and are given only where an element's atoms differ by 0.05 e or more.", "A Bader charge is not an oxidation state: in a salt it's usually smaller, and in an alloy it also counts how the atoms share the space.", "Our own script averages the atoms' charges, and gives any maximum of the density on a bond between two like atoms of a non-metal or metalloid to those atoms.", "Electrons between the atoms, as in an electride, count as an atom's unless the density has a maximum there.", "The remaining notes are on the crystal's structure and ground state.", "r²SCAN leaves the 4f electron of trivalent Ce at the Fermi level, which can make an insulator a metal. A partly filled 4f shell has several states in r²SCAN, and a calculation can end in one that is up to 0.1 eV per atom above the lowest.", "r²SCAN+rVV10 can give a metal moments that are too large, or that the real one lacks, and can choose the wrong order."], "caution": "The crystal's structure or ground state is in some doubt; see the notes after the results.", "values": {"mean_charges_e": {"Rb": 0.82, "Ce": 1.97, "Cd": 1.01, "S": -1.17}, "charges_of_unlike_sites_e": {"S1": -1.23, "S2": -1.15}, "mean_basin_volumes_Å3": {"Rb": 28.5, "Ce": 19.0, "Cd": 17.8, "S": 33.4}}, "structure": {"cell": {"a": 8.145, "c": 23.014}, "sites": [["Rb", "9d", 0.5, 0, 0.5], ["Ce", "9e", 0.5, 0, 0], ["Cd", "3a", 0, 0, 0], ["S", "6c", 0, 0, 0.2677], ["S", "18h", 0.1648, 0.8352, 0.6033]], "relaxed_in": "r²SCAN+rVV10", "starting_structure": "a calculated one from the Alexandria database"}, "ground_state": {"method": "r²SCAN+rVV10", "program": "our DFT code", "energy_above_hull_meV_per_atom": 59, "magnetic_order": "ferromagnetic", "kind_of_order_is_decided_in_this_method": false}, "notes_on_the_results": {"notes": ["The basins leave out 3% of the cell, where the density is under 0.001 electrons per bohr³.", "The remaining notes are on the crystal's structure and ground state.", "The magnetic order is undecided, since the lowest states are too close to rank with confidence.", "The ground state's Fermi level lies less than 0.1 eV above a gap of about 0.7 eV, with 1 electron between them for every 15 atoms, and less than 0.1 eV below a gap of about 0.4 eV, with 2 holes between them for every 15 atoms."]}, "run_times": {"this_property": ["Our DFT code, r²SCAN+rVV10 single point with Bader charges (15 atoms, 6×6×6 k-mesh, spin-polarised): 47 s on 16 vCPUs (Intel Xeon)."]}}